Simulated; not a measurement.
{"formula": "Ac2PtN2", "space_group": "I4/mmm", "property": "relaxed structure and formation energy", "method": {"name": "r²SCAN", "program": "our DFT code", "known_error": "On compounds other than oxides and halides in our tests, it missed measured formation enthalpies by 0.06 eV per atom and volumes by 1.6% on average."}, "notes": ["A learned potential took the relaxation's first steps, and DFT finished it. No distortion of lower symmetry was looked for, except any that an order of spins or orbitals brings, so the crystal may be unstable against one.", "The values with spin–orbit coupling rest on a further run, with no atom moved. All the others leave it out. In our tests on six compounds, our DFT code and VASP differed by 0.01 eV per atom on average in the coupling's effect on the formation energy.", "The hull is built from a list of measured and predicted phases of these elements, in the same method. Most of those were relaxed by a learned potential and then loosely by DFT, which in a few left the potential's cell as it was.", "In our tests the cohesive energies of 22 transition metals missed by 0.4 eV per atom on average, and a compound carries its elements' errors in proportion.", "The formation energy is relative to fcc Pt, fcc Ac and N₂ molecules.", "Our list of phases has no other structure of this formula, so none was compared.", "Actinium has no stable isotope, so this crystal is radioactive.", "Its two gaps alone don't show whether spin–orbit coupling has inverted the bands."], "caution": "Some of these results are doubtful; see the notes after them.", "values": {"formation_energy_eV_per_atom": -1.281, "energy_above_hull_meV_per_atom": 0, "cohesive_energy_eV_per_atom": 5.74, "band_gap_eV": 0.11, "gap_is_direct": true, "least_direct_gap_eV": 0.11, "density_g_per_cm3": 11.44, "volume_Å3_per_atom": 19.66, "magnetic_order": "none", "formation_energy_with_spin_orbit_eV_per_atom": -1.263, "band_gap_with_spin_orbit_eV": 0.06, "least_direct_gap_with_spin_orbit_eV": 0.1, "dimensions_of_bonding": 3, "is_polar": false, "nearest_neighbours_Å": {"Pt–N": 2.13, "Ac–N": 2.47}, "neighbours": {"Pt": "2 N at 2.13 Å (180° apart) and 8 Ac at 3.35 Å", "Ac": "5 N (1 at 2.47 and 4 at 2.76 Å), 4 Pt at 3.35 Å and 9 Ac (1 at 3.82, 4 at 3.84 and 4 at 3.89 Å)", "N": "1 Pt at 2.13 Å and 5 Ac (1 at 2.47 and 4 at 2.76 Å)"}, "shortest_distances_of_other_pairs_Å": {"Pt–Pt": 3.89}, "lowest_mixture_of_other_formulas": [{"formula": "AcN", "space_group": "P6_3mc", "share_of_atoms": 0.45, "formation_energy_eV_per_atom": -1.291, "structure_is_from": "the Materials Project"}, {"formula": "Ac7Pt16", "space_group": "I-42m", "share_of_atoms": 0.287, "formation_energy_eV_per_atom": -1.102, "structure_is_by_analogy": true}, {"formula": "AcN2", "space_group": "C2/c", "share_of_atoms": 0.263, "formation_energy_eV_per_atom": -0.937, "structure_is_from": "Alexandria"}], "energy_above_that_mixture_meV_per_atom": -137}, "structure": {"cell": {"a": 3.888, "c": 13.005}, "sites": [["Pt", "2a", 0, 0, 0], ["Ac", "4e", 0, 0, 0.3532], ["N", "4e", 0, 0, 0.1634]], "relaxed_in": "r²SCAN", "before_relaxation": {"source": "a guess, made by putting other elements into another crystal's structure, and relaxing or resizing it with learned potentials", "space_group": "I4/mmm", "cell": {"a": 3.853, "c": 13.097}, "sites": [["Pt", "2a", 0, 0, 0], ["Ac", "4e", 0, 0, 0.3533], ["N", "4e", 0, 0, 0.1623]]}}, "notes_on_the_results": {"notes": ["With a gap as narrow as this crystal's, r²SCAN can put the wrong valley lowest, as it does in Ge.", "Through its 5 N, Ac shares edges with 8 Ac, and corners with 4 Ac (Ac–N–Ac 171°). That count leaves out Pt.", "The relaxed crystal is itself among the listed phases, one built by analogy with a form of La₂PtN₂.", "No moments survive from a start with parallel spins.", "The band gap is direct, at the zone-boundary point k = (0.5, 0.5, 0). Here k is in the reciprocal axes of the conventional cell.", "In r²SCAN, a gap as narrow as this crystal's is often half the real one, or less."]}, "run_times": {"relaxation_and_ground_state": ["The learned potential PET-MAD, first guess at the structure, which DFT may not use (5 atoms): 13 s on 4 vCPUs (AMD EPYC).", "Our DFT code, r²SCAN single point, 6 runs (5 atoms): from 4 s (147 k-points) to 18 s (100 k-points, spin-polarised) on 4 vCPUs (Intel Xeon), summing to 70 s.", "Our DFT code, r²SCAN relaxation (5 atoms, 243 k-points, 8 steps): 56 s on 4 vCPUs (Intel Xeon).", "Our DFT code, r²SCAN single point with band energies, 3 runs (5 atoms, 243 k-points): from 7 s (bands at 20 k-points) to 11 s (bands at 127 k-points) on 4 vCPUs (Intel Xeon), summing to 26 s.", "Our DFT code, r²SCAN+SOC single point with band energies (5 atoms, 147 k-points, bands at 8 k-points): 30 s on 4 vCPUs (Intel Xeon).", "Our DFT code, r²SCAN+SOC single point with band energies (5 atoms, 147 k-points, with a search for the band edges over many further k-points): 21 s on 16 vCPUs (Intel Xeon).", "Together these used 19 vCPU-minutes."]}}